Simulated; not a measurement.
{"formula": "AgCl2F2", "space_group": "P4/mbm", "property": "relaxed structure and formation energy", "method": {"name": "r²SCAN+rVV10", "program": "dft", "known_error": "On layered crystals in our tests, it missed measured formation enthalpies by 0.08 eV per atom and volumes by 1.9% on average; but in 131 F-rich crystals, r²SCAN+rVV10, mostly without a U, made every volume smaller than the measured one, by 6% on average. Its competing phases and elements may have used any of our builds. Put on one zero, their energies agreed within 0.13 meV per atom in nine of ten, but about one magnetic run in fifty ended in another state."}, "notes": ["A learned potential took the relaxation's first steps, and DFT finished it. No distortion of lower symmetry was looked for, except any that an order of spins or orbitals brings, so the crystal may be unstable against one.", "The hull is built from a list of measured and predicted phases of these elements, in the same method. Most of those were relaxed by a learned potential and then loosely by DFT, which in a few left the potential's cell as it was.", "In our tests the cohesive energies of 22 transition metals missed by 0.4 eV per atom on average, and a compound carries its elements' errors in proportion.", "The formation energy is relative to fcc Ag, Cl₂ molecules and F₂ molecules.", "Our list of phases has no other structure of this formula, so none was compared.", "Without a U, the gap in r²SCAN+rVV10 of a compound with moments on an open d shell can be several times too narrow.", "r²SCAN+rVV10 can choose the wrong magnetic order, or give one to a crystal that really has none."], "values": {"formation_energy_eV_per_atom": -0.811, "energy_above_hull_meV_per_atom": 78, "cohesive_energy_eV_per_atom": 2.32, "band_gap_eV": 0.71, "gap_is_direct": false, "least_direct_gap_eV": 0.78, "density_g_per_cm3": 3.97, "volume_Å3_per_atom": 18.13, "magnetic_order": "antiferromagnetic", "kind_of_order_is_decided_in_this_method": true, "net_moment_μB_per_formula_unit": 0.0, "dimensions_of_bonding": 2, "is_polar": false, "nearest_neighbours_Å": {"Cl–Cl": 1.99, "Ag–F": 2.07}, "neighbours": {"Ag": "4 F at 2.07 Å [AgF₄ square]", "Cl": "1 Cl at 1.99 Å", "F": "2 Ag at 2.07 Å (152° apart)"}, "lowest_mixture_of_other_formulas": [{"formula": "AgF2", "space_group": "Pbca", "share_of_atoms": 0.6, "formation_energy_eV_per_atom": -1.343, "structure_is_from": "the Materials Project"}, {"formula": "Cl2", "space_group": "Cmce", "share_of_atoms": 0.4, "formation_energy_eV_per_atom": -0.207, "structure_is_from": "the Materials Project"}], "energy_above_that_mixture_meV_per_atom": 78}, "structure": {"cell": {"a": 5.674, "c": 5.631}, "sites": [["Ag", "2a", 0, 0, 0], ["Cl", "4h", 0.1243, 0.6243, 0.5], ["F", "4g", 0.3119, 0.8119, 0]], "relaxed_in": "r²SCAN+rVV10", "before_relaxation": {"source": "a calculated one from the Alexandria database", "space_group": "P4/mbm", "cell": {"a": 5.857, "c": 6.429}, "sites": [["Ag", "2a", 0, 0, 0], ["Cl", "4h", 0.1206, 0.6206, 0.5], ["F", "4g", 0.29, 0.79, 0]]}}, "notes_on_the_results": {"notes": ["Through its 4 F, Ag shares corners with 4 Ag (Ag–F–Ag 152°). That count leaves out Cl.", "The strongest bonds, judged by their lengths, form layers and separate Cl₂ groups, and the shortest contact between those is Cl–Cl at 3.18 Å. That joins two of one kind of part, and not parts of different kinds.", "The band gap is indirect, from R to M. The least direct gap lies at A."]}, "run_times": {"relaxation_and_ground_state": ["The learned potential PET-MAD, first guess at the structure, which DFT may not use (10 atoms): 10 s on 4 vCPUs (Intel Xeon).", "r²SCAN+rVV10 single point, 15 runs (10 atoms): from 6 s (5×5×5 k-mesh, light settings) to 26 s (108 k-points, spin-polarised, light settings) on 4 vCPUs (Intel Xeon), summing to 3.4 min.", "r²SCAN+rVV10 single point, 10 runs (20 atoms, spin-polarised, light settings): from 6 s (75 k-points) to 18 s (54 k-points) on 16 vCPUs (Intel Xeon), summing to 1.9 min.", "r²SCAN+rVV10 relaxation, 6 runs (10 atoms, spin-polarised): from 11 s (200 k-points, 7 steps) to 22 s (192 k-points, 7 steps) on 16 vCPUs (Intel Xeon), summing to 93 s.", "r²SCAN+rVV10 single point with band energies, 2 runs (10 atoms, 200 k-points, spin-polarised): 8 s (bands at 48 k-points) and 19 s (bands at 113 k-points) on 16 vCPUs (Intel Xeon).", "Together these used 76 vCPU-minutes."]}}